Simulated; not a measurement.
{"material": "amorphous Ge₀.₉Al₀.₁O₁.₉₅ on InAs", "family": "amorphous insulators on silicon, germanium and other cubic channels", "design": {"channel": "InAs", "host": "Ge", "guest": "Al", "share": 0.1, "nitrogen": 0}, "what": "one cell of amorphous Ge₀.₉Al₀.₁O₁.₉₅", "formula": "Al4Ge35O76", "method": "Quenched from the melt with the learned potential PET-MAD, which also gave the vibrations, and relaxed with its cell in r²SCAN (our DFT code). The gap with vibrations is from one snapshot, so its difference from the gap at rest is noisy. A gap is at Γ. It passes over one filled level for every 20 anions, and up to as many empty ones that are spread over fewer than ten atoms. The optical permittivity is from r²SCAN in VASP.", "check_against_measurements": {"summary": "This method failed its check, against internal photoemission from one group on 12 channels and photoemission from seven groups on silicon. Between channels, a change in the insulator's conduction edge over the channel's valence edge was 0.68 eV off (root mean square), where 0.5 was allowed and predicting no change gives 0.70. A change of insulator was 0.69 eV off for electrons, against 0.64, and 0.87 for holes, against 0.92. Without silica, both were about twice as far off as predicting no change. Against internal photoemission, the conduction edges of insulators other than silica lay 0.5 eV too low on silicon, on average, and 0.5 eV too high on germanium. Barriers for holes were 0.7 eV too high on average, and Al₂O₃'s and HfO₂'s on silicon 0.9 to 2.3 eV too high. Nine of the alloy channels weren't compared, SiGe among them. The channel's gap, which the barrier for electrons subtracts, is unchecked, as are the density, the permittivity and the bonds.", "properties": {}}, "caveats": ["By our own rule, a cell is partly crystallised if its cations' strongest Bragg peak is over half a perfect crystal's. Glassy ones have 0.15 to 0.4 of it, and some lie between.", "The hybrid's gaps of these glasses can miss those of real films by about 2 eV either way. Silica's is 9.9 eV against a measured 8.9 (Afanas'ev and Stesmans, 2000)."], "quench_ps": 14.4, "partly_crystallised": false, "density_g_cm3": 3.397, "optical_permittivity_zz": 2.498, "gap_ev": {"r2scan": 3.665, "hse06": 4.854, "dielectric_dependent_pbe0": 7.215, "dielectric_dependent_pbe0_with_vibrations": 6.978}, "cations": {"Al": {"anions_around": 4.0, "median_bond_angstrom": 1.733}, "Ge": {"anions_around": 4.029, "median_bond_angstrom": 1.749}}, "largest_force_left_ev_angstrom": 0.034, "structure_from_learned_potential": {"lattice_angstrom": [[12.32, 0.0, 0.0], [0.0, 12.32, 0.0], [0.0, 0.0, 12.32]], "sites_fractional": [["O", 0.4636, 0.4013, 0.8073], ["Ge", 0.7959, 0.8525, 0.0421], ["Ge", 0.1327, 0.473, 0.8114], ["O", 0.2102, 0.8947, 0.3958], ["O", 0.1424, 0.1681, 0.9854], ["O", 0.8965, 0.9123, 0.9651], ["O", 0.3807, 0.9541, 0.2369], ["Ge", 0.8069, 0.4407, 0.1606], ["O", 0.2591, 0.661, 0.518], ["O", 0.1867, 0.0727, 0.2605], ["O", 0.8284, 0.6487, 0.8615], ["O", 0.4328, 0.0711, 0.6496], ["O", 0.6628, 0.623, 0.0339], ["O", 0.8659, 0.7502, 0.5431], ["O", 0.4131, 0.9219, 0.8189], ["Ge", 0.4101, 0.9755, 0.5447], ["O", 0.2054, 0.7558, 0.735], ["O", 0.7604, 0.918, 0.1601], ["O", 0.8433, 0.489, 0.689], ["O", 0.9241, 0.1498, 0.5853], ["Ge", 0.3788, 0.8666, 0.9455], ["Ge", 0.9066, 0.6598, 0.2143], ["Ge", 0.327, 0.4469, 0.234], ["O", 0.5395, 0.2967, 0.5319], ["Ge", 0.8706, 0.2669, 0.5251], ["O", 0.6667, 0.0987, 0.5406], ["Ge", 0.3755, 0.0543, 0.7777], ["Ge", 0.5401, 0.4353, 0.5298], ["Ge", 0.1756, 0.3066, 0.9875], ["O", 0.5577, 0.6409, 0.8351], ["O", 0.8212, 0.5541, 0.2517], ["O", 0.6977, 0.8172, 0.9446], ["O", 0.7536, 0.3014, 0.6155], ["O", 0.0508, 0.7387, 0.9057], ["O", 0.5395, 0.2815, 0.9846], ["Al", 0.8047, 0.6135, 0.9943], ["O", 0.4518, 0.4018, 0.1734], ["O", 0.9528, 0.8737, 0.7378], ["O", 0.1048, 0.9518, 0.9126], ["Ge", 0.4307, 0.0315, 0.1288], ["O", 0.9508, 0.1232, 0.2264], ["Ge", 0.5732, 0.5184, 0.1194], ["O", 0.0093, 0.9946, 0.398], ["O", 0.2722, 0.7762, 0.9555], ["Al", 0.626, 0.2144, 0.6065], ["O", 0.7663, 0.9163, 0.4398], ["O", 0.9637, 0.3747, 0.5372], ["O", 0.5476, 0.6125, 0.222], ["Ge", 0.1458, 0.339, 0.3512], ["Ge", 0.583, 0.6201, 0.3619], ["Ge", 0.511, 0.2682, 0.8422], ["Al", 0.8415, 0.2089, 0.2606], ["O", 0.9961, 0.6519, 0.6939], ["O", 0.8744, 0.3292, 0.1974], ["O", 0.3547, 0.5297, 0.3409], ["Ge", 0.286, 0.9983, 0.3308], ["O", 0.212, 0.5722, 0.8747], ["Ge", 0.1066, 0.9391, 0.4829], ["Ge", 0.5928, 0.7208, 0.9492], ["O", 0.0886, 0.813, 0.5554], ["O", 0.9986, 0.4917, 0.8537], ["O", 0.2396, 0.5239, 0.1523], ["O", 0.4161, 0.1645, 0.8571], ["O", 0.0313, 0.6159, 0.1605], ["O", 0.6045, 0.0094, 0.3203], ["Ge", 0.1293, 0.0846, 0.8712], ["Ge", 0.9124, 0.5738, 0.7783], ["O", 0.4134, 0.4935, 0.5547], ["O", 0.8507, 0.7215, 0.088], ["O", 0.1836, 0.4019, 0.4717], ["O", 0.567, 0.008, 0.1002], ["O", 0.1735, 0.3444, 0.8512], ["Ge", 0.6444, 0.9902, 0.4554], ["O", 0.1329, 0.2498, 0.6377], ["Ge", 0.9693, 0.7758, 0.635], ["O", 0.6957, 0.7027, 0.3814], ["Ge", 0.1, 0.3751, 0.582], ["O", 0.6663, 0.4183, 0.1497], ["O", 0.0841, 0.3903, 0.0579], ["Ge", 0.805, 0.7828, 0.4179], ["O", 0.9056, 0.7591, 0.3155], ["O", 0.0634, 0.4328, 0.2833], ["O", 0.3076, 0.3297, 0.0301], ["O", 0.3533, 0.9855, 0.0191], ["O", 0.8559, 0.4947, 0.0405], ["Ge", 0.1863, 0.7116, 0.8643], ["O", 0.7298, 0.1515, 0.196], ["O", 0.0213, 0.1175, 0.7847], ["Ge", 0.5504, 0.499, 0.8646], ["O", 0.2631, 0.3246, 0.2715], ["Ge", 0.433, 0.2879, 0.0783], ["O", 0.4142, 0.1703, 0.1545], ["O", 0.6817, 0.4385, 0.8428], ["O", 0.4777, 0.6818, 0.4345], ["O", 0.3195, 0.8803, 0.5894], ["O", 0.6178, 0.4873, 0.639], ["Ge", 0.6711, 0.0272, 0.1964], ["Ge", 0.3677, 0.5944, 0.466], ["Ge", 0.7227, 0.4201, 0.7039], ["Ge", 0.0555, 0.1005, 0.3108], ["O", 0.4974, 0.5057, 0.9993], ["Al", 0.2348, 0.7703, 0.6007], ["O", 0.5347, 0.9169, 0.5102], ["O", 0.4843, 0.79, 0.004], ["O", 0.6091, 0.233, 0.7485], ["O", 0.2363, 0.0731, 0.7799], ["O", 0.3565, 0.0575, 0.4388], ["O", 0.8212, 0.2386, 0.3998], ["Ge", 0.101, 0.4902, 0.1591], ["Ge", 0.9974, 0.8674, 0.8755], ["O", 0.6005, 0.487, 0.4096], ["O", 0.1378, 0.4779, 0.6704], ["Ge", 0.0505, 0.1356, 0.6466], ["O", 0.1259, 0.0287, 0.59], ["O", 0.0817, 0.219, 0.3899]]}, "structure_after_r2scan": {"lattice_angstrom": [[12.504, 0.116, 0.275], [0.116, 12.266, -0.4], [0.275, -0.4, 12.344]], "sites_fractional": [["O", 0.4672, 0.3949, 0.8111], ["Ge", 0.7896, 0.844, 0.0494], ["Ge", 0.1371, 0.4796, 0.8076], ["O", 0.2109, 0.8868, 0.3858], ["O", 0.1494, 0.1814, 0.9781], ["O", 0.8824, 0.9107, 0.9731], ["O", 0.3868, 0.9529, 0.2314], ["Ge", 0.8081, 0.4313, 0.1528], ["O", 0.2552, 0.6548, 0.5219], ["O", 0.1905, 0.0654, 0.2608], ["O", 0.8299, 0.6484, 0.8677], ["O", 0.425, 0.0656, 0.6479], ["O", 0.6615, 0.6195, 0.0377], ["O", 0.8603, 0.7771, 0.5495], ["O", 0.4229, 0.9187, 0.8163], ["Ge", 0.4029, 0.9711, 0.5385], ["O", 0.1924, 0.7711, 0.7334], ["O", 0.7496, 0.9092, 0.1718], ["O", 0.8426, 0.5007, 0.6821], ["O", 0.9296, 0.1536, 0.5883], ["Ge", 0.3815, 0.8685, 0.9412], ["Ge", 0.9021, 0.6559, 0.212], ["Ge", 0.327, 0.4458, 0.2397], ["O", 0.5465, 0.2966, 0.5416], ["Ge", 0.878, 0.2661, 0.5257], ["O", 0.6702, 0.0951, 0.5407], ["Ge", 0.3736, 0.0467, 0.7778], ["Ge", 0.5428, 0.4352, 0.5377], ["Ge", 0.1883, 0.317, 0.9779], ["O", 0.5591, 0.632, 0.8423], ["O", 0.8188, 0.5505, 0.2448], ["O", 0.6913, 0.8125, 0.9559], ["O", 0.7569, 0.3029, 0.6177], ["O", 0.0468, 0.7493, 0.9061], ["O", 0.5385, 0.2698, 0.9798], ["Al", 0.803, 0.6034, 0.9946], ["O", 0.4517, 0.4, 0.1735], ["O", 0.9499, 0.8827, 0.7445], ["O", 0.0812, 0.971, 0.9238], ["Ge", 0.4354, 0.0338, 0.129], ["O", 0.9584, 0.1145, 0.222], ["Ge", 0.578, 0.5144, 0.1231], ["O", 0.0122, 0.9945, 0.3962], ["O", 0.2668, 0.7924, 0.9485], ["Al", 0.632, 0.2149, 0.6093], ["O", 0.7539, 0.9136, 0.42], ["O", 0.967, 0.3744, 0.5429], ["O", 0.5572, 0.6088, 0.2342], ["Ge", 0.1391, 0.3402, 0.3419], ["Ge", 0.5865, 0.6127, 0.3742], ["Ge", 0.5059, 0.2589, 0.8402], ["Al", 0.8489, 0.2046, 0.2577], ["O", 0.9908, 0.6587, 0.6844], ["O", 0.8749, 0.3226, 0.1925], ["O", 0.3694, 0.5106, 0.3546], ["Ge", 0.2863, 0.9917, 0.3277], ["O", 0.2101, 0.5854, 0.8671], ["Ge", 0.1058, 0.9357, 0.4756], ["Ge", 0.5909, 0.7157, 0.9573], ["O", 0.0853, 0.8146, 0.5509], ["O", 0.0003, 0.4972, 0.842], ["O", 0.2421, 0.5344, 0.1755], ["O", 0.4003, 0.1683, 0.8527], ["O", 0.0312, 0.6185, 0.1621], ["O", 0.5961, 0.0278, 0.3236], ["Ge", 0.1267, 0.0887, 0.8689], ["Ge", 0.916, 0.5802, 0.7728], ["O", 0.4163, 0.4957, 0.5671], ["O", 0.8475, 0.7143, 0.0899], ["O", 0.179, 0.4046, 0.4624], ["O", 0.572, 0.0131, 0.1016], ["O", 0.1874, 0.3553, 0.8446], ["Ge", 0.6365, 0.9915, 0.4503], ["O", 0.1387, 0.2515, 0.6265], ["Ge", 0.9661, 0.7847, 0.635], ["O", 0.6987, 0.6877, 0.4082], ["Ge", 0.1029, 0.376, 0.5774], ["O", 0.6691, 0.4115, 0.1436], ["O", 0.0974, 0.4075, 0.0507], ["Ge", 0.7994, 0.7811, 0.4237], ["O", 0.9004, 0.7542, 0.3196], ["O", 0.0583, 0.4344, 0.2801], ["O", 0.3151, 0.335, 0.0261], ["O", 0.361, 0.9921, 0.0183], ["O", 0.854, 0.4835, 0.0327], ["Ge", 0.1819, 0.7249, 0.8602], ["O", 0.739, 0.1465, 0.1973], ["O", 0.0299, 0.1333, 0.7828], ["Ge", 0.5525, 0.4917, 0.8693], ["O", 0.2564, 0.3246, 0.2583], ["Ge", 0.4327, 0.2848, 0.0766], ["O", 0.4129, 0.1743, 0.1558], ["O", 0.6849, 0.4351, 0.84], ["O", 0.477, 0.677, 0.447], ["O", 0.3165, 0.8751, 0.5807], ["O", 0.6197, 0.4929, 0.6438], ["Ge", 0.6689, 0.0302, 0.2006], ["Ge", 0.3704, 0.589, 0.4771], ["Ge", 0.727, 0.4305, 0.7004], ["Ge", 0.0574, 0.0955, 0.3077], ["O", 0.502, 0.5012, 0.0068], ["Al", 0.2271, 0.7738, 0.5988], ["O", 0.5292, 0.9152, 0.4978], ["O", 0.4761, 0.7879, 0.0039], ["O", 0.6053, 0.2132, 0.7488], ["O", 0.2351, 0.0449, 0.7838], ["O", 0.3484, 0.0523, 0.4399], ["O", 0.8326, 0.2359, 0.4003], ["Ge", 0.1072, 0.4974, 0.1651], ["Ge", 0.9887, 0.8759, 0.8809], ["O", 0.6027, 0.4796, 0.4158], ["O", 0.1436, 0.4802, 0.6667], ["Ge", 0.0549, 0.1418, 0.6436], ["O", 0.1273, 0.0284, 0.5842], ["O", 0.0765, 0.2228, 0.3821]]}, "run_times": ["r²SCAN and HSE06 on the channel's crystal in our DFT code (8 atoms): 52 s on 16 vCPUs (AMD EPYC).", "melt, quench and vibrations of the glass with PET-MAD, 6 runs (115 atoms): 907 to 3,920 s each on 4 vCPUs (AMD EPYC, Intel Xeon).", "r²SCAN relaxation of the glass in our DFT code, 6 runs (115 atoms): 128 to 476 s each on 16 vCPUs (AMD EPYC, Intel Xeon).", "levels of the glass in our DFT code, once with HSE06 and twice with dielectric-dependent PBE0, 6 runs (115 atoms): 392 to 1,211 s each on 16 vCPUs (AMD EPYC).", "melt and quench of the insulator on the channel with PET-MAD, 10 runs (271 atoms): 634 to 6,049 s each on 16 vCPUs (AMD EPYC, Intel Xeon).", "r²SCAN relaxation of the stack in our DFT code, 10 runs (271 atoms): 343 to 614 s each on 16 vCPUs (AMD EPYC, Intel Xeon)."]}